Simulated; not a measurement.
{"formula": "C6H22N2O6P2", "space_group": "P2_1/c", "property": "electric field gradients and quadrupole couplings", "method": {"name": "r²SCAN+rVV10", "program": "dft", "known_error": "In our tests on 74 crystals, 83 quadrupole couplings of various elements lay typically 10% from the measured ones, and within 25% four times in five, though small ones can be far off."}, "notes": ["The gradients are for atoms at rest. Vzz is the tensor's principal value of largest size. A coupling is the size of eQVzz/h, for the isotope's tabulated quadrupole moment Q (Stone, IAEA, INDC(NDS)-0833, 2021). A site's number counts its element's sites in the structure's order.", "Our tests had no ²H, and no ¹⁴N in a molecule. Where water or a CH₃, NH₃ or NH₄ group turns, a measured coupling is an average, and can be far smaller.", "The remaining notes are on the crystal's structure and ground state.", "In a crystal of molecules, the gap in r²SCAN+rVV10 was typically 35 to 45% narrower than by G₀W₀ in our tests."], "structure": {"cell": {"a": 4.892, "b": 8.742, "c": 14.885, "beta": 107.2}, "sites": [["C", "4e", 0.003, 0.1262, 0.3926], ["C", "4e", 0.1079, 0.0122, 0.4729], ["C", "4e", 0.2224, 0.1543, 0.3408], ["H", "4e", 0.0797, 0.7318, 0.7678], ["H", "4e", 0.0489, 0.7351, 0.0796], ["H", "4e", 0.1516, 0.1148, 0.8071], ["H", "4e", 0.1957, 0.5849, 0.1574], ["H", "4e", 0.1541, 0.5979, 0.9449], ["H", "4e", 0.1183, 0.0269, 0.1126], ["H", "4e", 0.2622, 0.2176, 0.7274], ["H", "4e", 0.2572, 0.0526, 0.3031], ["H", "4e", 0.3092, 0.053, 0.5214], ["H", "4e", 0.4281, 0.188, 0.3892], ["H", "4e", 0.5529, 0.6704, 0.4877], ["P", "4e", 0.4698, 0.6254, 0.393], ["O", "4e", 0.179, 0.5503, 0.3707], ["O", "4e", 0.3152, 0.506, 0.6129], ["O", "4e", 0.4855, 0.7385, 0.8326], ["N", "4e", 0.1315, 0.2189, 0.7716]], "relaxed_in": "r²SCAN+rVV10", "starting_structure": "a measured one from the Crystallography Open Database"}, "values": {"sites": {"C1": {"Vzz_1e21_V_per_m2": 0.59, "asymmetry": 0.74}, "C2": {"Vzz_1e21_V_per_m2": -0.6, "asymmetry": 0.63}, "C3": {"Vzz_1e21_V_per_m2": 3.63, "asymmetry": 0.14}, "H1": {"Vzz_1e21_V_per_m2": 2.75, "asymmetry": 0.05, "isotope": "2H", "quadrupole_coupling_size_MHz": 0.19, "highest_NQR_line_MHz": 0.145}, "H2": {"Vzz_1e21_V_per_m2": 2.64, "asymmetry": 0.04, "isotope": "2H", "quadrupole_coupling_size_MHz": 0.183, "highest_NQR_line_MHz": 0.139}, "H3": {"Vzz_1e21_V_per_m2": 2.33, "asymmetry": 0.03, "isotope": "2H", "quadrupole_coupling_size_MHz": 0.161, "highest_NQR_line_MHz": 0.122}, "H4": {"Vzz_1e21_V_per_m2": 2.7, "asymmetry": 0.03, "isotope": "2H", "quadrupole_coupling_size_MHz": 0.186, "highest_NQR_line_MHz": 0.141}, "H5": {"Vzz_1e21_V_per_m2": 2.7, "asymmetry": 0.03, "isotope": "2H", "quadrupole_coupling_size_MHz": 0.187, "highest_NQR_line_MHz": 0.141}, "H6": {"Vzz_1e21_V_per_m2": 2.61, "asymmetry": 0.11, "isotope": "2H", "quadrupole_coupling_size_MHz": 0.18, "highest_NQR_line_MHz": 0.14}, "H7": {"Vzz_1e21_V_per_m2": 2.32, "asymmetry": 0.03, "isotope": "2H", "quadrupole_coupling_size_MHz": 0.161, "highest_NQR_line_MHz": 0.122}, "H8": {"Vzz_1e21_V_per_m2": 2.67, "asymmetry": 0.06, "isotope": "2H", "quadrupole_coupling_size_MHz": 0.185, "highest_NQR_line_MHz": 0.141}, "H9": {"Vzz_1e21_V_per_m2": 2.68, "asymmetry": 0.03, "isotope": "2H", "quadrupole_coupling_size_MHz": 0.185, "highest_NQR_line_MHz": 0.14}, "H10": {"Vzz_1e21_V_per_m2": 2.7, "asymmetry": 0.06, "isotope": "2H", "quadrupole_coupling_size_MHz": 0.187, "highest_NQR_line_MHz": 0.143}, "H11": {"Vzz_1e21_V_per_m2": 1.72, "asymmetry": 0.01, "isotope": "2H", "quadrupole_coupling_size_MHz": 0.119, "highest_NQR_line_MHz": 0.09}, "P": {"Vzz_1e21_V_per_m2": 3.76, "asymmetry": 0.29}, "O1": {"Vzz_1e21_V_per_m2": 8.02, "asymmetry": 0.28, "isotope": "17O", "quadrupole_coupling_size_MHz": 4.96, "highest_NQR_line_MHz": 1.47}, "O2": {"Vzz_1e21_V_per_m2": 10.9, "asymmetry": 0.75, "isotope": "17O", "quadrupole_coupling_size_MHz": 6.75, "highest_NQR_line_MHz": 1.86}, "O3": {"Vzz_1e21_V_per_m2": 6.72, "asymmetry": 0.27, "isotope": "17O", "quadrupole_coupling_size_MHz": 4.16, "highest_NQR_line_MHz": 1.23}, "N": {"Vzz_1e21_V_per_m2": 2.58, "asymmetry": 0.32, "Vzz_axis": "towards a neighbouring C", "isotope": "14N", "quadrupole_coupling_size_MHz": 1.28, "highest_NQR_line_MHz": 1.06}}}, "ground_state": {"method": "r²SCAN+rVV10", "program": "dft", "energy_above_hull_meV_per_atom": 69, "magnetic_order": "none"}, "notes_on_the_results": {"notes": ["By Löwdin's projections, N's p orbital along the axis of Vzz holds 1.27 electrons, and the two across it 1.42 each on average. These counts move charge from anions to cations, so they compare only between sites with like neighbours, and to about 0.03 electron. In our tests an imbalance of under 0.2 electron followed the gradient poorly.", "The remaining notes are on the crystal's structure and ground state.", "Its volume ends 6% smaller than in the measured structure from which it began. The calculation leaves out thermal and zero-point expansion."]}, "run_times": {"this_property": ["r²SCAN+rVV10 single point with electric field gradients (76 atoms, 72 k-points): 12 s on 16 vCPUs (AMD EPYC).", "r²SCAN+rVV10 single point (76 atoms, 72 k-points): 71 s on 16 vCPUs (Intel Xeon).", "Together these used 22 vCPU-minutes."]}}